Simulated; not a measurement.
{"formula": "K3PuO4(OH)2·2H2O", "space_group": "P2_1/c", "property": "effective masses", "method": {"name": "r²SCAN without spin–orbit coupling or phonons, as the bare bands' conductivity masses, averaged over each edge's carriers at 300 K", "program": "The DFT code and BoltzTraP2 26.3.1"}, "notes": ["A carrier's mass is the harmonic mean over directions.", "The distance to the next band is the least at one k-point, among the states within 0.1 eV of the edge.", "A density-of-states mass is that of one band with both spins which would hold as many carriers.", "The moments are held in their order, which a real crystal may have lost at 300 K. Another order, even of nearly the same energy, can halve or double a heavy mass.", "Values are capped at 50 mₑ. A heavier mass is only rough, and the interpolation's noise can make it far too light.", "In reality an actinide's 5f bands are much changed by spin–orbit coupling and by correlation, which are left out, so the figures for any edge that is made of them are only a rough guide.", "Coordinates of k are in the reciprocal axes of the conventional cell.", "The remaining notes are on the crystal's structure and ground state.", "A partly filled 5f shell has several states in r²SCAN, and a calculation can end in one that is up to 0.1 eV per atom above the lowest, with another gap and another ranking of the magnetic orders.", "r²SCAN puts the filled 5f levels of plutonium too high and the empty ones too low, so the real gap may be much wider than r²SCAN's, as it was by 1.5 to 2 eV in our tests of three dioxides.", "With spin–orbit coupling a gap in r²SCAN is usually too narrow, so it needn't be nearer the real one than the gap without.", "r²SCAN can choose the wrong magnetic order, or give one to a crystal that really has none."], "caution": "Some of these results are doubtful; see the notes after them.", "structure": {"cell": {"a": 7.478, "b": 8.285, "c": 7.862, "beta": 117.03}, "sites": [["K", "2a", 0, 0, 0], ["K", "4e", 0.4156, 0.1919, 0.9549], ["Pu", "2c", 0, 0, 0.5], ["O", "4e", 0.134, 0.1943, 0.5704], ["O", "4e", 0.198, 0.5886, 0.2999], ["O", "4e", 0.1998, 0.5764, 0.9211], ["O", "4e", 0.4375, 0.5031, 0.7634], ["H", "4e", 0.1713, 0.6999, 0.3211], ["H", "4e", 0.3533, 0.5291, 0.827], ["H", "4e", 0.4287, 0.5241, 0.1349]], "relaxed_in": "r²SCAN", "starting_structure": "a calculated one from the Materials Project"}, "values": {"electron_mass_mₑ": 20, "electron_masses_by_direction_mₑ": {"along b": 13, "along c": 15, "normal to the bc plane": "over 50"}, "electron_density_of_states_mass_mₑ": 9.1, "effective_density_of_conduction_states_at_300_K_per_cm3": 6.9e+20, "conduction_bottom_at": "zone-boundary point k = (0.5, 0, 0)", "distance_to_the_next_conduction_band_of_its_spin_eV": 0.0, "distance_to_the_conduction_bottom_of_the_other_spin_eV": 0.07, "hole_mass_mₑ": 4.3, "hole_masses_by_direction_mₑ": {"along [10−1]": 2.7, "along b": 4.8, "at 3° from [101]": 8.8}, "hole_density_of_states_mass_mₑ": 2.6, "effective_density_of_valence_states_at_300_K_per_cm3": 1e+20, "valence_top_at": "zone-boundary point k = (0.5, 0, 0)", "distance_to_the_next_valence_band_of_its_spin_eV": 0.05, "distance_to_the_valence_top_of_the_other_spin_eV": 0.14}, "ground_state": {"method": "r²SCAN", "program": "dft", "energy_above_hull_meV_per_atom": 18, "magnetic_order": "ferromagnetic", "kind_of_order_is_decided_in_this_method": false}, "notes_on_the_results": {"notes": ["Electrons, whose edge lies at the zone-boundary point k = (0.5, 0, 0): 13.0 mₑ along b, 15.2 along c and 220 normal to the bc plane, with a harmonic mean of 20.4. Their density-of-states mass, that of one band with both spins which would hold as many carriers as all their valleys do, is 9.07 mₑ. At the edge's own wavevector, the next band of its spin lies 0.15 eV higher. Among the states within 0.1 eV of the edge, that vertical distance falls to zero. The other spin's edge lies about 0.07 eV higher.", "A check of the slopes at some points suggests that the interpolation makes the electrons about 13% too heavy.", "The remaining notes are on the crystal's structure and ground state.", "The crystal lies 18 meV per atom above another structure of this formula, one from the Materials Project in space group P2_1/c too but with its atoms arranged differently.", "The ground state's moments on plutonium are the spins alone, without the orbital moments that spin–orbit coupling brings. The real moments on plutonium, and their order, may be quite different, or they may vanish.", "The magnetic order is undecided, since the lowest states are too close to rank with confidence.", "The gap depends on the order: in r²SCAN and on the same k-points, another state, with opposed spins and no net moment, has a gap that is 0.07 eV wider."], "on_the_method": {"known_error": "We have no test on magnets or on bands as narrow as its electrons' and holes', whose masses depend strongly on the functional, and whose real carriers often hop as small polarons."}}, "run_times": {"this_property": ["r²SCAN single point with band energies, 6 runs (36 atoms, 90 k-points, spin-polarised): from 43 s (bands at 40 k-points) to 2.9 min (bands at 320 k-points) on 16 vCPUs (AMD EPYC), summing to 10 min.", "BoltzTraP2, band interpolation and Boltzmann transport (36 atoms, 24 bands, 342 irreducible k-points): 8 s on 4 vCPUs (Intel Xeon).", "Together these used 2.8 vCPU-hours."]}}